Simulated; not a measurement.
{"formula": "Li2Mn(SO4)2·2H2O", "space_group": "P2_1/c", "property": "orbital make-up of the electronic states", "method": {"name": "r²SCAN+U+rVV10 (U = 1.7 eV on Mn), with Löwdin's projections of the states", "program": "our DFT code", "known_error": "In our tests on eleven compounds of Cr to Ni, VASP's U, which acts on other orbitals than our DFT code's, gave the d states 1 to 9 points more of the valence edge, in one made the lowest empty state another band's, and moved the d states' centre up by up to 0.4 eV and the anion's p down by up to 0.6 in the five where those were compared, while another choice of orbitals often changes a share by 10 to 60% of itself."}, "notes": ["Our DFT code projects the states on free atoms' orbitals, made orthogonal by Löwdin's method, and our own script averages over energy, so counts and shares are approximate.", "A shell's centre is the mean energy of the middle 80% of its filled states, over all its element's atoms, and its marks are the means around their 10% and 90% points. Its count includes its share of the bonds, so a formally empty shell has one too.", "What a shell has below the lowest energy that is counted, as in the 2s bands of N, O and F, is left out, so its count can be short.", "Energies are from the valence-band top, and states are counted down to −12 eV. A shell may have gaps between its marks, so its centre is a mean and needn't be a level. Weight in a distant band can pull a mark far out, and the centre too.", "The U lowers the filled states of the shell that it acts on and raises the empty ones, so these figures depend on its size.", "The shares of the highest filled and the lowest empty state are means over any states that are degenerate with them. Those within 0.3 eV can differ, since a flatter band nearby can outweigh that state.", "The remaining notes are on the crystal's structure and ground state.", "In our tests on oxides of divalent Mn or Ni, the gap in r²SCAN with a U was mostly too narrow, by up to 1.8 eV.", "r²SCAN+U+rVV10 can choose the wrong magnetic order, or give one to a crystal that really has none."], "caution": "Some of these results are doubtful; see the notes after them.", "values": {"filled_shells": {"Mn 3d": {"electrons_per_atom": 5.2, "centre_eV": -1.91, "lower_mark_eV": -4.9, "upper_mark_eV": -0.1}, "H 1s": {"electrons_per_atom": 0.4, "centre_eV": -8.19, "lower_mark_eV": -9.5, "upper_mark_eV": -5.7}, "S 3p": {"electrons_per_atom": 1.2, "centre_eV": -7.2, "lower_mark_eV": -8.1, "upper_mark_eV": -4.8}, "O 2p": {"electrons_per_atom": 5.0, "centre_eV": -4.23, "lower_mark_eV": -8.1, "upper_mark_eV": -1.6}}, "shares_within_0.3_eV_of_the_valence_band_top_percent": {"Mn 3d": 57, "O 2p": 38, "the rest": 4}, "shares_within_0.3_eV_of_the_conduction_band_bottom_percent": {"Mn 3d": 35, "H 1s": 5, "O 2p": 3, "S 3p": 1, "the rest": 56}, "shares_of_the_highest_filled_state_percent": {"Mn 3d": 54, "O 2p": 42, "the rest": 4}, "shares_of_the_lowest_empty_state_percent": {"Mn 3d": 10, "H 1s": 7, "O 2p": 2, "the rest": 81}}, "structure": {"cell": {"a": 5.316, "b": 13.074, "c": 5.467, "beta": 97.61}, "sites": [["Li", "4e", 0.3449, 0.1157, 0.6799], ["Mn", "2a", 0, 0, 0], ["H", "4e", 0.1193, 0.2029, 0.9928], ["H", "4e", 0.3529, 0.1518, 0.1497], ["S", "4e", 0.2311, 0.6153, 0.0194], ["O", "4e", -0.0094, 0.672, 0.9958], ["O", "4e", 0.2236, 0.1407, 0.0044], ["O", "4e", 0.2237, 0.5313, 0.2025], ["O", "4e", 0.273, 0.5694, 0.7773], ["O", "4e", 0.4532, 0.6811, 0.0936]], "relaxed_in": "r²SCAN+U+rVV10 (U = 1.7 eV on Mn)", "starting_structure": "a calculated one from the Alexandria database"}, "ground_state": {"method": "r²SCAN+U+rVV10", "program": "our DFT code", "energy_above_hull_meV_per_atom": 9, "magnetic_order": "antiferromagnetic"}, "notes_on_the_results": {"notes": ["The rest of the states lies in shells that aren't named, such as most elements' outer s, or in no orbital, as between the atoms. At the conduction-band bottom it is so large that the named shells are a poor description. Most metals' empty p shells aren't projected on, so their neighbours' counts and shares take in part of that weight."]}, "run_times": {"this_property": ["Our DFT code, r²SCAN+U+rVV10 single point with density of states (76 atoms, 45 k-points, 275-point k-mesh for the density of states, spin-polarised): 7.4 min on 16 vCPUs (Intel Xeon)."]}}